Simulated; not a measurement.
{"formula": "Zr6VZn5", "space_group": "Cmmm", "property": "plasma frequency and Fermi velocity", "method": {"name": "r²SCAN", "program": "The DFT code and BoltzTraP2 26.3.1", "known_error": "In our tests on 28 metals, its plasma frequencies missed the measured ones by 13% in the median and were mostly too high, most of all in the magnets Fe and FeSn, at 1.7 and 2.6 times the measured."}, "notes": ["BoltzTraP2 interpolated the bands from 561 irreducible k-points. The sums over the Fermi surface are at 300 K, without spin–orbit coupling. The plasma frequency is Drude's, unscreened. All electrons are taken to have one mean free path λ, which isn't calculated. Correlations that make electrons heavier are left out.", "These are the figures of the magnetic order that is given, and can change much with that order.", "The remaining notes are on the crystal's structure and ground state.", "r²SCAN can give a metal moments that are too large, or that the real one lacks, and can choose the wrong order."], "caution": "The crystal's structure or ground state is in some doubt; see the notes after the results.", "structure": {"cell": {"a": 4.724, "b": 14.16, "c": 6.655}, "sites": [["Zr", "4k", 0, 0, 0.2522], ["Zr", "8n", 0, 0.3322, 0.2487], ["V", "2b", 0.5, 0, 0], ["Zn", "2c", 0.5, 0, 0.5], ["Zn", "4i", 0, 0.1614, 0], ["Zn", "4j", 0, 0.1671, 0.5]], "relaxed_in": "r²SCAN", "starting_structure": "a calculated one from the Alexandria database"}, "values": {"plasma_frequency_eV": 1.59, "rms_fermi_velocity_1e5_m_per_s": 1.78, "resistivity_times_mean_free_path_1e-16_ohm_m2": 36.9, "lowest_plasma_frequency_eV": 1.46, "highest_plasma_frequency_eV": 1.74, "resistivity_times_mean_free_path_along_best_axis_1e-16_ohm_m2": 31.7, "resistivity_times_mean_free_path_along_worst_axis_1e-16_ohm_m2": 43.2}, "ground_state": {"method": "r²SCAN", "program": "dft", "energy_above_hull_meV_per_atom": 9, "magnetic_order": "antiferromagnetic", "kind_of_order_is_decided_in_this_method": false}, "notes_on_the_results": {"notes": ["The plasma frequency is 1.74 eV along c, 1.56 along a and 1.46 along b, with a root mean square of 1.59. On their own k-mesh, these sums have 0.57 states per eV and atom at the Fermi level.", "The resistivity times λ is 31.7 × 10⁻¹⁶ Ω m² along c, 37.5 along a and 43.2 along b, with a harmonic mean of 36.9.", "The remaining notes are on the crystal's structure and ground state.", "The magnetic order is undecided, since the lowest states are too close to rank with confidence."]}, "run_times": {"this_property": ["r²SCAN single point with band energies, 8 runs (24 atoms, 192 k-points, spin-polarised): from 52 s (bands at 37 k-points) to 3.7 min (bands at 320 k-points) on 16 vCPUs (AMD EPYC), summing to 17 min.", "BoltzTraP2, band interpolation and Boltzmann transport, 4 runs (24 atoms): from 4 s (22 bands, 37 irreducible k-points) to 7 s (24 bands, 561 irreducible k-points) on 4 vCPUs (AMD EPYC), summing to 19 s.", "Together these used 4.5 vCPU-hours."]}}